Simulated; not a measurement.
{"formula": "Mg3RuPd2Ga3", "space_group": "P-62m", "property": "electric field gradients and quadrupole couplings", "method": {"name": "r²SCAN", "program": "our DFT code", "known_error": "In our tests on 74 crystals, 83 quadrupole couplings of various elements lay typically 10% from the measured ones, and within 25% four times in five, though small ones can be far off."}, "notes": ["The gradients are for atoms at rest. Vzz is the tensor's principal value of largest size. A coupling is the size of eQVzz/h, for the isotope's tabulated quadrupole moment Q (Stone, IAEA, INDC(NDS)-0833, 2021).", "The gradient at Pd is what is left of large parts that cancel. In our repeats of gradients over 0.3 × 10²¹ V/m² that passed our other checks, our DFT code's and VASP's sizes differed by over a quarter at 3 of 36 sites of Pd and 12 of 55 of Pt."], "caution": "Some of these results are doubtful; see the notes after them.", "structure": {"cell": {"a": 7.27, "c": 3.163}, "sites": [["Mg", "3f", 0.3878, 0, 0], ["Ru", "1a", 0, 0, 0], ["Pd", "2d", "1/3", "2/3", 0.5], ["Ga", "3g", 0.7251, 0, 0.5]], "relaxed_in": "r²SCAN", "starting_structure": "a calculated one from the Alexandria database"}, "values": {"sites": {"Mg": {"Vzz_1e21_V_per_m2": 0.44, "asymmetry": 0.93, "isotope": "25Mg", "quadrupole_coupling_size_MHz": 2.11, "highest_NQR_line_MHz": 0.564}, "Ru": {"Vzz_1e21_V_per_m2": 0.51, "asymmetry": 0.0, "isotope": "101Ru", "quadrupole_coupling_size_MHz": 5.62, "highest_NQR_line_MHz": 1.69}, "Pd": {"Vzz_1e21_V_per_m2": 0.32, "asymmetry": 0.0, "isotope": "105Pd", "quadrupole_coupling_size_MHz": 5.04, "highest_NQR_line_MHz": 1.51}, "Ga": {"Vzz_1e21_V_per_m2": -7.47, "asymmetry": 0.12, "Vzz_axis": "at right angles to c", "isotope": "69Ga", "quadrupole_coupling_size_MHz": 30.9, "highest_NQR_line_MHz": 15.5}}}, "ground_state": {"method": "r²SCAN", "program": "our DFT code", "energy_above_hull_meV_per_atom": 60, "magnetic_order": "none"}, "notes_on_the_results": {"notes": ["Among the atoms of Ga, Vzz lies along 3 different directions.", "By Löwdin's projections, Ga's p orbital along the axis of Vzz holds 0.95 electrons, and the two across it 0.82 each on average. These counts move charge from anions to cations, so they compare only between sites with like neighbours, and to about 0.03 electron. In our tests an imbalance of under 0.2 electron followed the gradient poorly.", "At Mg, Ru and Pd, a coarser mesh of k-points may change the gradient by up to a quarter, or by 0.04 × 10²¹ V/m² where it is small.", "Where the asymmetry is near 1, Vzz's sign and axis say little."]}, "run_times": {"this_property": ["Our DFT code, r²SCAN single point with electric field gradients (9 atoms, 3,744 k-points): 20 s on 16 vCPUs (AMD EPYC).", "Our DFT code, r²SCAN single point with electric field gradients (9 atoms, 1,620 k-points): 42 s on 4 vCPUs (AMD EPYC).", "Our DFT code, r²SCAN single point (9 atoms, 784 k-points): 35 s on 4 vCPUs (AMD EPYC).", "Together these used 10 vCPU-minutes."]}}